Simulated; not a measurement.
{"formula": "Na3BO3", "space_group": "P2_1/c", "property": "band gap under pressure", "method": {"name": "r²SCAN, from cells of slightly less and more volume with the shape and atoms relaxed, at 0 K", "program": "dft", "known_error": "In our tests of r²SCAN on nine mostly stiff crystals without moments, the gap's dE/d ln V was on average 1.0 eV from the measured one and its dE/dP 7 meV per GPa, though a soft crystal's error per GPa can be many times that."}, "notes": ["The remaining notes are on the crystal's structure and ground state.", "The gap in r²SCAN is typically 20 to 30% too narrow, by our tests."], "values": {"gap_slope_with_pressure_meV_per_GPa": 91.0, "gap_slope_with_log_volume_eV": -5.15, "least_direct_gap_slope_with_log_volume_eV": -5.12, "hydrostatic_bulk_modulus_GPa": 56.6}, "structure": {"cell": {"a": 5.661, "b": 7.408, "c": 9.535, "beta": 123.45}, "sites": [["Na", "4e", 0.0471, 0.1503, 0.4292], ["Na", "4e", 0.2073, 0.5266, 0.4543], ["Na", "4e", 0.4019, 0.2197, 0.2763], ["B", "4e", 0.2795, 0.6608, 0.8461], ["O", "4e", 0.0589, 0.6484, 0.8702], ["O", "4e", 0.2521, 0.5828, 0.7058], ["O", "4e", 0.4853, 0.2331, 0.0473]], "relaxed_in": "r²SCAN", "starting_structure": "a measured one from the Crystallography Open Database"}, "ground_state": {"method": "r²SCAN", "program": "dft", "energy_above_hull_meV_per_atom": 0, "band_gap_eV": 3.73, "magnetic_order": "none"}, "notes_on_the_results": {"notes": ["With 2% less and more volume (steps of 0.02 in ln V), and the shape and atoms relaxed, the pressure changes by +1.18 and −1.08 GPa, which is a bulk modulus of 56.6 GPa. Each 1% of volume changes a by 0.24%, b by 0.33% and c by 0.37%, and the angles too.", "The r²SCAN gap changes by +104 meV when squeezed and by −102 meV when stretched, so dE/d ln V is −5.15 eV and dE/dP is 91.0 meV per GPa.", "The least direct gap changes by +104 meV when squeezed and by −101 meV when stretched, so its dE/d ln V is −5.12 eV and its dE/dP is 90.4 meV per GPa."]}, "run_times": {"this_property": ["r²SCAN relaxation in a fixed cell, 4 runs (28 atoms, 120 k-points): from 16 s (3 steps) to 19 s (5 steps) on 16 vCPUs (AMD EPYC), summing to 70 s.", "r²SCAN relaxation in a fixed cell (28 atoms, 120 k-points, 5 steps): 57 s on 4 vCPUs (Intel Xeon 6975P-C).", "r²SCAN relaxation in a fixed cell, 4 runs (28 atoms, 120 k-points, 3 steps): 25 to 26 s each on 16 vCPUs (Intel Xeon), summing to 1.7 min.", "r²SCAN single point with band energies, 3 runs (28 atoms, 36 k-points): from 5 s to 21 s (both of those: bands at 50 k-points) on 16 vCPUs, summing to 40 s.", "Together these used 60 vCPU-minutes."]}}